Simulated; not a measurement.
{"material": "Pd₃B on 6H-SiC(0001)", "family": "contacts to silicon carbide", "design": {"semiconductor": "6H-SiC", "face": "(0001)", "contact": "Pd3B"}, "name": "Pd₃B on 6H-SiC(0001)", "semiconductor": "6H-SiC", "semiconductor_face": "(0001)", "contact": "Pd3B", "contact_structure": "relaxed from COD 1511295", "contact_space_group": "Pnma", "spin": "none, so any magnetic order is left out", "terminating_element": null, "segregated_element": null, "method": "Periodic cells of alternating semiconductor and contact, each with two interfaces and its own orientation of the contact, which takes the strain. The learned potential PET-MAD chose each cell's endings and arrangement. Our DFT code then relaxed all but the semiconductor's middle in r²SCAN (PAW, 480 eV). A barrier joins r²SCAN's Fermi level to the bulk's HSE06 band edges through the electrostatic potential in that middle, with spin–orbit coupling in the valence edge. It is the named face's, and the interface energy is the mean of that face's and the opposite one's. The interface energy is against the bulk semiconductor and the strained contact, whose strain energy is the learned potential's, at the chemical potentials given, which are in the middle of any range that is left free, and against the pure element for any added atoms. That with no reservoir has each cell at the potentials that favour it least, of those that the two crystals allow. A relaxation has settled once its forces are under 0.12 eV/Å and the next step promises under 0.03 eV, or once they are under 0.35 eV/Å and two steps have gained under 0.03 eV.", "check_against_measurements": {"summary": "This method failed its comparison with measurements on such contacts. Against 8 published barriers of cleanly laid or reacted contacts on bare 6H-SiC, it was 0.39 eV off (root mean square), and 0.18 eV too high on average. Seven more, on oxygen-covered 3C-SiC, were 0.71 eV too low. Over all 15, the difference between two contacts was 0.51 eV off, which is worse than the 0.41 eV of predicting none, and had the right sign in only 12 of 23 pairs that differ by 0.2 eV or more. Most compounds, and interface energies, are unchecked. The calculated gaps are 0.11 to 0.14 eV under the measured ones in Hara's thesis (Kyoto University). So these values are this method's, and aren't known to be a real contact's.", "properties": {}}, "notes": ["on this polar face the barrier is rough, as the potential's slope in the semiconductor's middle is followed in a straight line to the face", "every interface is clean and at 0 K; the search lets the outer 3 to 4 Å of each crystal mix, which for a reactive metal can take up most or all of the contact, as that may be only 11 Å thick", "the search is short and can miss the lowest arrangement, and the barriers have no image lowering or band bending", "the k-mesh is shifted to leave out the zone's centre, so states at a band's very edge aren't sampled; a negative barrier means that the Fermi level lies in the band, and its size is rough", "VASP supplied the band edges' small steps from the k-mesh to the true extrema, and the spin–orbit shift", "the search could add or remove outer atoms, so the element that meets the contact needn't be the one that usually ends this face"], "electron_barrier_eV": 1.06, "hole_barrier_eV": 1.85, "hse06_band_gap_eV": 2.91, "interface_energy_J_per_m2": 1.19, "interface_energy_with_no_reservoir_J_per_m2": 1.73, "values_are": "means over the cells", "cells_without_a_result": 0, "barrier_standard_error_eV": 0.19, "barrier_standard_error_is": "from these cells' scatter", "chemical_potentials_against_the_elements_eV": {"Si": -0.36, "C": -0.36, "Pd": -0.18, "B": -0.55}, "cells": [{"contact_face": "(011)", "contact_strains_percent": [2.0, -2.8], "area_angstrom2": 49.2, "formula": "C48B12Pd41Si55", "electron_barrier_eV": 1.25, "hole_barrier_eV": 1.66, "interface_energy_J_per_m2": 1.22, "rough_electron_barrier_at_the_opposite_face_eV": 1.09, "k_mesh": [6, 4, 1], "largest_force_eV_per_angstrom": 0.11, "relaxation_settled": true, "thickest_mixed_layer_angstrom": 0.5, "contact_atoms": 53, "contact_atoms_over_3.6_angstrom_from_the_semiconductors": 34, "structure_from_the_learned_potential": {"lattice_angstrom": [[0.0, 5.329, 0.0], [-9.23, 0.0, 0.0], [-1.0, -2.392, 36.665]], "species": ["B", "B", "Pd", "Pd", "Pd", "Pd", "B", "B", "Pd", "Pd", "Pd", "Pd", "Pd", "Pd", "Si", "Si", "Si", "Si", "Si", "Si", "C", "C", "C", "C", "C", "C", "Si", "Si", "Si", "Si", "Si", "Si", "C", "C", "C", "C", "C", "C", "Si", "Si", "Si", "Si", "Si", "Si", "C", "C", "C", "C", "C", "C", "Si", "Si", "Si", "Si", "Si", "Si", "C", "C", "C", "C", "C", "C", "Si", "Si", "Si", "Si", "Si", "Si", "C", "C", "C", "C", "C", "C", "Si", "Si", "Si", "Si", "Si", "Si", "C", "C", "C", "C", "C", "C", "Si", "Si", "Si", "Si", "Si", "Si", "C", "C", "C", "C", "C", "C", "Si", "Si", "Si", "Si", "Si", "Si", "C", "C", "C", "C", "C", "C", "Si", "Si", "Si", "Si", "Si", "Si", "Pd", "Si", "Pd", "Pd", "Pd", "Pd", "Pd", "Pd", "B", "B", "Pd", "Pd", "Pd", "Pd", "B", "B", "Pd", "Pd", "Pd", "Pd", "Pd", "Pd", "Pd", "Pd", "B", "B", "Pd", "Pd", "Pd", "Pd", "B", "B", "Pd", "Pd", "Pd", "Pd", "Pd", "Pd", "Pd", "Pd"], "cartesian_positions_angstrom": [[-7.024, 4.157, -14.577], [-2.495, 0.392, -14.251], [-0.665, 4.682, -13.748], [-5.505, 5.225, -13.577], [-3.411, 1.88, -13.057], [-7.847, 2.872, -13.051], [-1.655, 3.032, -12.795], [-6.151, 1.674, -12.717], [-3.048, 4.54, -12.343], [-5.74, 3.528, -11.311], [-7.679, 0.493, -11.349], [-1.432, 1.18, -11.168], [-0.391, 3.73, -11.159], [-4.876, 0.909, -11.02], [-7.644, 4.071, -9.789], [-3.181, 1.951, -9.763], [-8.953, 1.902, -9.765], [-4.219, 4.332, -9.712], [-1.89, 4.589, -9.705], [-6.481, 1.887, -9.691], [-7.681, 4.423, -7.906], [-9.221, 1.783, -7.887], [-3.086, 1.774, -7.87], [-4.601, 4.429, -7.854], [-1.544, 4.463, -7.856], [-6.172, 1.775, -7.84], [-9.218, 0.001, -7.274], [-6.149, 5.314, -7.265], [-1.54, 2.669, -7.261], [-4.622, 2.66, -7.228], [-3.082, 0.009, -7.208], [-7.699, 2.667, -7.2], [-6.155, 5.324, -5.362], [-7.696, 2.666, -5.327], [-3.079, 5.334, -5.329], [-4.619, 2.661, -5.341], [0.006, 0.002, -5.368], [-1.539, 2.665, -5.36], [-7.692, 4.444, -4.716], [-0.004, 1.775, -4.718], [-4.619, 4.44, -4.715], [-6.155, 1.771, -4.715], [-1.534, 4.443, -4.722], [-3.077, 1.78, -4.713], [-7.692, 4.441, -2.831], [0.0, 1.776, -2.831], [-4.615, 4.441, -2.831], [-6.153, 1.776, -2.831], [-1.538, 4.441, -2.831], [-3.077, 1.776, -2.831], [0.0, 3.553, -2.204], [-1.538, 0.888, -2.204], [-6.153, 3.553, -2.204], [-7.692, 0.888, -2.204], [-3.077, 3.553, -2.204], [-4.615, 0.888, -2.204], [0.0, 3.553, -0.317], [-1.538, 0.888, -0.317], [-6.153, 3.553, -0.317], [-7.692, 0.888, -0.317], [-3.077, 3.553, -0.317], [-4.615, 0.888, -0.317], [-6.153, 5.329, 0.314], [-7.692, 2.664, 0.314], [-3.077, 5.329, 0.314], [-4.615, 2.664, 0.314], [0.0, 0.0, 0.314], [-1.538, 2.664, 0.314], [-6.153, 5.329, 2.206], [-7.692, 2.664, 2.206], [-3.077, 5.329, 2.206], [-4.615, 2.664, 2.206], [0.0, 0.0, 2.206], [-1.538, 2.664, 2.206], [0.0, 3.553, 2.831], [-1.538, 0.888, 2.831], [-6.153, 3.553, 2.831], [-7.692, 0.888, 2.831], [-3.077, 3.553, 2.831], [-4.615, 0.888, 2.831], [-0.001, 3.554, 4.723], [-1.539, 0.89, 4.72], [-6.153, 3.554, 4.723], [-7.69, 0.888, 4.719], [-3.076, 3.552, 4.724], [-4.615, 0.889, 4.72], [-7.692, 4.441, 5.346], [0.002, 1.776, 5.338], [-4.613, 4.444, 5.347], [-6.154, 1.776, 5.344], [-1.54, 4.445, 5.351], [-3.078, 1.773, 5.352], [-9.224, 1.775, 7.224], [-6.155, 1.777, 7.237], [-4.615, 4.449, 7.239], [-1.54, 4.448, 7.247], [-3.078, 1.771, 7.246], [-7.691, 4.439, 7.245], [-1.528, 2.663, 7.848], [-7.696, 2.657, 7.854], [-4.618, 2.678, 7.856], [-6.147, 5.33, 7.864], [-0.0, 0.009, 7.865], [-3.083, 5.322, 7.899], [-1.522, 2.66, 9.718], [-4.621, 2.689, 9.736], [-7.702, 2.637, 9.751], [-9.228, 0.009, 9.781], [-6.148, 5.323, 9.783], [-3.085, 5.312, 9.834], [-7.694, 4.447, 10.322], [-3.08, 1.799, 10.336], [-6.113, 1.782, 10.378], [-1.521, 4.415, 10.414], [-0.05, 1.766, 10.476], [-4.632, 4.427, 10.542], [-7.642, 2.872, 12.035], [-2.83, 2.41, 12.549], [-5.456, 0.926, 12.512], [-1.088, 4.192, 12.705], [-4.888, 3.653, 12.943], [-0.592, 1.522, 12.974], [-7.654, 5.011, 13.711], [-3.043, 0.389, 13.886], [-4.61, 1.871, 14.267], [-8.837, 3.269, 14.091], [-7.02, 2.25, 14.574], [-2.657, 3.06, 14.791], [-5.341, 0.146, 15.337], [-0.608, 4.859, 15.35], [-7.952, 0.649, 15.68], [-3.632, 4.483, 16.115], [-0.218, 2.178, 15.857], [-4.923, 2.816, 16.16], [-2.752, 0.98, 16.66], [-7.458, 4.119, 16.623], [-2.233, 3.628, 17.497], [-6.96, 1.438, 17.46], [-0.252, 0.255, 18.023], [-4.84, 4.841, 18.046], [-6.303, 3.308, 18.282], [-1.709, 1.765, 18.407], [-9.043, 2.906, 18.653], [-4.447, 2.154, 18.773], [-2.554, 0.239, 19.567], [-7.165, 4.833, 19.501], [-0.598, 4.421, 19.888], [-5.318, 0.641, 19.971], [-6.76, 2.196, 20.251], [-2.105, 2.938, 20.231], [-0.133, 1.002, 20.72], [-4.665, 4.086, 20.781], [-8.788, 3.684, 21.675], [-4.135, 1.456, 21.613], [-6.608, 0.18, 22.143], [-2.006, 4.907, 22.266]]}, "structure_relaxed_in_r2scan": {"lattice_angstrom": [[0.0, 5.329, 0.0], [-9.23, 0.0, 0.0], [-1.003, -2.38, 36.642]], "species": ["B", "B", "Pd", "Pd", "Pd", "Pd", "B", "B", "Pd", "Pd", "Pd", "Pd", "Pd", "Pd", "Si", "Si", "Si", "Si", "Si", "Si", "C", "C", "C", "C", "C", "C", "Si", "Si", "Si", "Si", "Si", "Si", "C", "C", "C", "C", "C", "C", "Si", "Si", "Si", "Si", "Si", "Si", "C", "C", "C", "C", "C", "C", "Si", "Si", "Si", "Si", "Si", "Si", "C", "C", "C", "C", "C", "C", "Si", "Si", "Si", "Si", "Si", "Si", "C", "C", "C", "C", "C", "C", "Si", "Si", "Si", "Si", "Si", "Si", "C", "C", "C", "C", "C", "C", "Si", "Si", "Si", "Si", "Si", "Si", "C", "C", "C", "C", "C", "C", "Si", "Si", "Si", "Si", "Si", "Si", "C", "C", "C", "C", "C", "C", "Si", "Si", "Si", "Si", "Si", "Si", "Pd", "Si", "Pd", "Pd", "Pd", "Pd", "Pd", "Pd", "B", "B", "Pd", "Pd", "Pd", "Pd", "B", "B", "Pd", "Pd", "Pd", "Pd", "Pd", "Pd", "Pd", "Pd", "B", "B", "Pd", "Pd", "Pd", "Pd", "B", "B", "Pd", "Pd", "Pd", "Pd", "Pd", "Pd", "Pd", "Pd"], "cartesian_positions_angstrom": [[-7.038, 4.177, -14.512], [-2.462, 0.364, -14.291], [-0.651, 4.678, -13.766], [-5.479, 5.253, -13.616], [-3.391, 1.874, -13.113], [-7.876, 2.837, -13.057], [-1.657, 3.027, -12.803], [-6.169, 1.667, -12.721], [-3.049, 4.551, -12.413], [-5.745, 3.559, -11.326], [-7.675, 0.504, -11.335], [-1.411, 1.161, -11.181], [-0.382, 3.722, -11.175], [-4.859, 0.94, -11.032], [-7.646, 4.065, -9.778], [-3.14, 1.907, -9.755], [-8.949, 1.909, -9.761], [-4.251, 4.379, -9.713], [-1.892, 4.582, -9.711], [-6.476, 1.913, -9.694], [-7.682, 4.421, -7.897], [-9.219, 1.782, -7.883], [-3.082, 1.783, -7.862], [-4.605, 4.429, -7.852], [-1.55, 4.462, -7.859], [-6.171, 1.776, -7.841], [-9.221, 0.003, -7.278], [-6.153, 5.317, -7.267], [-1.536, 2.67, -7.259], [-4.623, 2.662, -7.227], [-3.082, 0.009, -7.208], [-7.697, 2.664, -7.196], [-6.155, 5.324, -5.358], [-7.696, 2.666, -5.321], [-3.079, 5.333, -5.328], [-4.619, 2.662, -5.337], [0.004, 0.0, -5.365], [-1.538, 2.666, -5.356], [-7.692, 4.444, -4.719], [-0.005, 1.774, -4.72], [-4.62, 4.441, -4.717], [-6.154, 1.77, -4.716], [-1.534, 4.442, -4.724], [-3.077, 1.78, -4.716], [-7.692, 4.441, -2.831], [0.0, 1.776, -2.831], [-4.615, 4.441, -2.831], [-6.153, 1.776, -2.831], [-1.538, 4.441, -2.831], [-3.077, 1.776, -2.831], [0.0, 3.553, -2.204], [-1.538, 0.888, -2.204], [-6.153, 3.553, -2.204], [-7.692, 0.888, -2.204], [-3.077, 3.553, -2.204], [-4.615, 0.888, -2.204], [0.0, 3.553, -0.317], [-1.538, 0.888, -0.317], [-6.153, 3.553, -0.317], [-7.692, 0.888, -0.317], [-3.077, 3.553, -0.317], [-4.615, 0.888, -0.317], [-6.153, 5.329, 0.314], [-7.692, 2.664, 0.314], [-3.077, 5.329, 0.314], [-4.615, 2.664, 0.314], [0.0, 0.0, 0.314], [-1.538, 2.664, 0.314], [-6.153, 5.329, 2.206], [-7.692, 2.664, 2.206], [-3.077, 5.329, 2.206], [-4.615, 2.664, 2.206], [0.0, 0.0, 2.206], [-1.538, 2.664, 2.206], [0.0, 3.553, 2.831], [-1.538, 0.888, 2.831], [-6.153, 3.553, 2.831], [-7.692, 0.888, 2.831], [-3.077, 3.553, 2.831], [-4.615, 0.888, 2.831], [-0.001, 3.554, 4.72], [-1.538, 0.89, 4.716], [-6.152, 3.554, 4.721], [-7.69, 0.887, 4.716], [-3.076, 3.552, 4.721], [-4.616, 0.889, 4.716], [-7.692, 4.44, 5.349], [0.003, 1.776, 5.342], [-4.613, 4.445, 5.349], [-6.154, 1.776, 5.347], [-1.541, 4.446, 5.351], [-3.078, 1.773, 5.351], [-9.224, 1.775, 7.223], [-6.156, 1.777, 7.236], [-4.614, 4.448, 7.235], [-1.543, 4.449, 7.24], [-3.078, 1.773, 7.238], [-7.692, 4.438, 7.242], [-1.529, 2.665, 7.851], [-7.696, 2.657, 7.865], [-4.617, 2.676, 7.86], [-6.148, 5.33, 7.868], [-0.002, 0.008, 7.869], [-3.084, 5.324, 7.907], [-1.528, 2.664, 9.712], [-4.619, 2.686, 9.734], [-7.701, 2.637, 9.768], [-9.239, 0.01, 9.772], [-6.157, 5.323, 9.777], [-3.092, 5.316, 9.834], [-7.705, 4.454, 10.325], [-3.078, 1.8, 10.325], [-6.109, 1.778, 10.389], [-1.531, 4.417, 10.438], [-0.063, 1.764, 10.482], [-4.643, 4.428, 10.549], [-7.666, 2.893, 12.063], [-2.798, 2.374, 12.539], [-5.517, 0.911, 12.548], [-1.062, 4.165, 12.729], [-4.913, 3.632, 12.954], [-0.576, 1.475, 12.98], [-7.613, 4.939, 13.848], [-3.059, 0.334, 13.873], [-4.59, 1.86, 14.235], [-8.827, 3.216, 14.043], [-7.034, 2.202, 14.579], [-2.651, 3.021, 14.769], [-5.308, 0.187, 15.403], [-0.636, 4.889, 15.368], [-8.01, 0.652, 15.74], [-3.572, 4.497, 16.049], [-0.233, 2.212, 15.866], [-4.93, 2.864, 16.112], [-2.763, 1.009, 16.661], [-7.459, 4.09, 16.622], [-2.239, 3.666, 17.48], [-6.935, 1.419, 17.459], [-0.242, 0.274, 18.022], [-4.812, 4.832, 18.068], [-6.304, 3.304, 18.278], [-1.708, 1.786, 18.376], [-9.054, 2.922, 18.649], [-4.444, 2.16, 18.73], [-2.531, 0.247, 19.56], [-7.156, 4.843, 19.494], [-0.613, 4.445, 19.88], [-5.31, 0.644, 19.93], [-6.761, 2.194, 20.215], [-2.108, 2.941, 20.203], [-0.105, 1.023, 20.718], [-4.682, 4.073, 20.764], [-8.76, 3.712, 21.647], [-4.127, 1.43, 21.55], [-6.61, 0.215, 22.146], [-1.998, 4.918, 22.234]]}}, {"contact_face": "(010)", "contact_strains_percent": [-2.8, -5.0], "area_angstrom2": 49.2, "formula": "C54B12Pd42Si60", "electron_barrier_eV": 0.87, "hole_barrier_eV": 2.04, "interface_energy_J_per_m2": 1.15, "rough_electron_barrier_at_the_opposite_face_eV": 1.15, "k_mesh": [6, 4, 1], "largest_force_eV_per_angstrom": 0.052, "relaxation_settled": true, "thickest_mixed_layer_angstrom": 0.0, "contact_atoms": 54, "contact_atoms_over_3.6_angstrom_from_the_semiconductors": 40, "structure_from_the_learned_potential": {"lattice_angstrom": [[0.0, 5.329, 0.0], [-9.23, 0.0, 0.0], [-3.838, 2.179, 38.788]], "species": ["Pd", "Pd", "B", "B", "B", "Pd", "Pd", "B", "Pd", "Pd", "Pd", "Pd", "Pd", "Pd", "Pd", "Pd", "Si", "Si", "Si", "Si", "Si", "Si", "C", "C", "C", "C", "C", "C", "Si", "Si", "Si", "Si", "Si", "Si", "C", "C", "C", "C", "C", "C", "Si", "Si", "Si", "Si", "Si", "Si", "C", "C", "C", "C", "C", "C", "Si", "Si", "Si", "Si", "Si", "Si", "C", "C", "C", "C", "C", "C", "Si", "Si", "Si", "Si", "Si", "Si", "C", "C", "C", "C", "C", "C", "Si", "Si", "Si", "Si", "Si", "Si", "C", "C", "C", "C", "C", "C", "Si", "Si", "Si", "Si", "Si", "Si", "C", "C", "C", "C", "C", "C", "Si", "Si", "Si", "Si", "Si", "Si", "C", "C", "C", "C", "C", "C", "Si", "Si", "Si", "Si", "Si", "Si", "C", "C", "C", "C", "C", "C", "Si", "Si", "Si", "Si", "Si", "Si", "Pd", "Pd", "Pd", "Pd", "Pd", "Pd", "B", "B", "Pd", "Pd", "Pd", "Pd", "B", "B", "Pd", "Pd", "Pd", "Pd", "Pd", "Pd", "Pd", "Pd", "Pd", "Pd", "Pd", "Pd", "B", "B", "B", "B", "Pd", "Pd", "Pd", "Pd", "Pd", "Pd", "Pd", "Pd"], "cartesian_positions_angstrom": [[-8.018, 4.221, -16.424], [-8.907, 1.556, -16.432], [-0.776, 3.415, -16.404], [-6.923, 0.751, -16.385], [-2.284, 0.776, -16.346], [-4.288, 1.568, -16.336], [-3.398, 4.234, -16.345], [-5.399, 3.439, -16.326], [-1.039, 4.937, -14.954], [-6.655, 2.275, -14.945], [-1.958, 2.311, -14.911], [-5.729, 4.978, -14.896], [-4.352, 2.833, -13.655], [-3.332, 0.171, -13.652], [-8.973, 1.764, -13.54], [-7.953, 4.428, -13.539], [-6.254, 3.332, -12.354], [-1.431, 0.665, -12.351], [-4.941, 0.998, -12.247], [-2.752, 3.664, -12.244], [-0.4, 3.572, -12.189], [-7.295, 0.906, -12.19], [-6.166, 3.544, -10.434], [-1.525, 0.878, -10.432], [-3.073, 3.578, -10.385], [-4.621, 0.914, -10.386], [-7.67, 0.877, -10.346], [-0.023, 3.542, -10.346], [-3.066, 1.782, -9.8], [-4.627, 4.448, -9.799], [-7.698, 4.425, -9.769], [-9.224, 1.761, -9.769], [-6.15, 1.787, -9.719], [-1.544, 4.45, -9.718], [-3.071, 1.777, -7.9], [-4.622, 4.441, -7.898], [-7.692, 4.432, -7.876], [-0.002, 1.768, -7.876], [-6.151, 1.782, -7.851], [-1.541, 4.447, -7.85], [-3.085, 0.004, -7.243], [-4.608, 2.668, -7.243], [-1.539, 2.661, -7.239], [-6.155, 5.324, -7.239], [-9.227, 5.328, -7.229], [-7.696, 2.662, -7.23], [-6.154, 5.326, -5.346], [-7.694, 2.664, -5.342], [-3.081, 5.331, -5.35], [-4.612, 2.667, -5.35], [0.0, -0.001, -5.341], [-1.54, 2.662, -5.347], [-7.692, 4.44, -4.716], [-0.001, 1.776, -4.716], [-4.616, 4.441, -4.718], [-6.152, 1.776, -4.72], [-1.54, 4.44, -4.72], [-3.077, 1.777, -4.718], [-7.692, 4.441, -2.831], [0.0, 1.776, -2.831], [-4.615, 4.441, -2.831], [-6.153, 1.776, -2.831], [-1.538, 4.441, -2.831], [-3.077, 1.776, -2.831], [0.0, 3.553, -2.204], [-1.538, 0.888, -2.204], [-6.153, 3.553, -2.204], [-7.692, 0.888, -2.204], [-3.077, 3.553, -2.204], [-4.615, 0.888, -2.204], [0.0, 3.553, -0.317], [-1.538, 0.888, -0.317], [-6.153, 3.553, -0.317], [-7.692, 0.888, -0.317], [-3.077, 3.553, -0.317], [-4.615, 0.888, -0.317], [-6.153, 5.329, 0.314], [-7.692, 2.664, 0.314], [-3.077, 5.329, 0.314], [-4.615, 2.664, 0.314], [0.0, 0.0, 0.314], [-1.538, 2.664, 0.314], [-6.153, 5.329, 2.206], [-7.692, 2.664, 2.206], [-3.077, 5.329, 2.206], [-4.615, 2.664, 2.206], [0.0, 0.0, 2.206], [-1.538, 2.664, 2.206], [0.0, 3.553, 2.831], [-1.538, 0.888, 2.831], [-6.153, 3.553, 2.831], [-7.692, 0.888, 2.831], [-3.077, 3.553, 2.831], [-4.615, 0.888, 2.831], [-0.0, 3.551, 4.725], [-1.538, 0.887, 4.725], [-6.154, 3.555, 4.722], [-7.692, 0.889, 4.724], [-3.076, 3.554, 4.724], [-4.614, 0.891, 4.722], [-7.693, 4.441, 5.343], [-0.0, 1.775, 5.346], [-4.616, 4.443, 5.341], [-6.153, 1.779, 5.342], [-1.538, 4.44, 5.346], [-3.076, 1.777, 5.343], [-4.617, 4.447, 7.236], [-6.15, 1.781, 7.237], [-3.075, 1.776, 7.241], [-7.694, 4.44, 7.242], [-9.23, 1.775, 7.25], [-1.538, 4.439, 7.25], [-3.083, 5.329, 7.859], [-7.686, 2.664, 7.859], [-9.226, 5.326, 7.861], [-1.542, 2.661, 7.861], [-6.157, 5.335, 7.856], [-4.611, 2.672, 7.856], [-3.093, 5.321, 9.751], [-7.681, 2.656, 9.751], [-6.166, 5.336, 9.766], [-4.606, 2.673, 9.764], [-9.221, 5.318, 9.793], [-1.551, 2.653, 9.794], [-1.538, 4.439, 10.4], [-9.232, 1.774, 10.401], [-7.668, 4.443, 10.437], [-3.103, 1.779, 10.438], [-4.668, 4.425, 10.44], [-6.101, 1.761, 10.439], [-3.095, 5.33, 12.052], [-7.668, 2.666, 12.054], [-1.427, 2.812, 12.31], [-0.102, 0.146, 12.312], [-5.003, 1.897, 12.688], [-5.755, 4.561, 12.691], [-4.387, 0.257, 14.082], [-6.369, 2.921, 14.087], [-7.387, 1.029, 14.25], [-3.367, 3.694, 14.25], [-2.353, 1.088, 14.354], [-8.402, 3.753, 14.357], [-1.351, 3.018, 14.438], [-9.402, 0.353, 14.442], [-0.332, 1.844, 15.91], [-5.013, 1.733, 15.473], [-1.199, 4.508, 15.909], [-5.738, 4.4, 15.477], [-3.538, -0.127, 16.927], [-7.976, -0.156, 16.898], [-2.786, 2.508, 16.906], [-7.214, 2.538, 16.92], [-1.196, 0.622, 18.385], [-5.799, 0.623, 18.352], [-0.33, 3.287, 18.376], [-4.957, 3.287, 18.37], [-3.842, 1.39, 18.383], [-8.438, 1.399, 18.296], [-2.32, 4.063, 18.307], [-6.912, 4.056, 18.371], [-2.69, 2.544, 19.768], [-7.334, 2.535, 19.784], [-3.432, -0.138, 19.792], [-8.053, -0.112, 19.758], [-1.106, 4.471, 20.985], [-5.777, 4.47, 20.982], [-0.374, 1.805, 21.006], [-5.02, 1.807, 20.966]]}, "structure_relaxed_in_r2scan": {"lattice_angstrom": [[0.0, 5.329, 0.0], [-9.23, 0.0, 0.0], [-3.839, 2.119, 38.79]], "species": ["Pd", "Pd", "B", "B", "B", "Pd", "Pd", "B", "Pd", "Pd", "Pd", "Pd", "Pd", "Pd", "Pd", "Pd", "Si", "Si", "Si", "Si", "Si", "Si", "C", "C", "C", "C", "C", "C", "Si", "Si", "Si", "Si", "Si", "Si", "C", "C", "C", "C", "C", "C", "Si", "Si", "Si", "Si", "Si", "Si", "C", "C", "C", "C", "C", "C", "Si", "Si", "Si", "Si", "Si", "Si", "C", "C", "C", "C", "C", "C", "Si", "Si", "Si", "Si", "Si", "Si", "C", "C", "C", "C", "C", "C", "Si", "Si", "Si", "Si", "Si", "Si", "C", "C", "C", "C", "C", "C", "Si", "Si", "Si", "Si", "Si", "Si", "C", "C", "C", "C", "C", "C", "Si", "Si", "Si", "Si", "Si", "Si", "C", "C", "C", "C", "C", "C", "Si", "Si", "Si", "Si", "Si", "Si", "C", "C", "C", "C", "C", "C", "Si", "Si", "Si", "Si", "Si", "Si", "Pd", "Pd", "Pd", "Pd", "Pd", "Pd", "B", "B", "Pd", "Pd", "Pd", "Pd", "B", "B", "Pd", "Pd", "Pd", "Pd", "Pd", "Pd", "Pd", "Pd", "Pd", "Pd", "Pd", "Pd", "B", "B", "B", "B", "Pd", "Pd", "Pd", "Pd", "Pd", "Pd", "Pd", "Pd"], "cartesian_positions_angstrom": [[-8.012, 4.273, -16.448], [-8.906, 1.61, -16.454], [-0.761, 3.466, -16.453], [-6.929, 0.8, -16.43], [-2.304, 0.808, -16.366], [-4.287, 1.587, -16.372], [-3.405, 4.253, -16.382], [-5.387, 3.475, -16.336], [-1.051, 4.976, -15.013], [-6.645, 2.314, -14.992], [-1.937, 2.354, -14.945], [-5.756, 5.026, -14.922], [-4.345, 2.896, -13.674], [-3.342, 0.231, -13.672], [-8.984, 1.742, -13.547], [-7.95, 4.411, -13.539], [-6.276, 3.268, -12.335], [-1.416, 0.599, -12.336], [-4.939, 1.061, -12.255], [-2.754, 3.723, -12.251], [-0.38, 3.546, -12.172], [-7.316, 0.892, -12.174], [-6.171, 3.529, -10.423], [-1.519, 0.864, -10.423], [-3.068, 3.573, -10.388], [-4.625, 0.908, -10.39], [-7.67, 0.863, -10.33], [-0.023, 3.526, -10.33], [-3.065, 1.776, -9.809], [-4.627, 4.442, -9.808], [-7.699, 4.414, -9.761], [-9.223, 1.749, -9.76], [-6.151, 1.772, -9.71], [-1.542, 4.436, -9.709], [-3.07, 1.773, -7.899], [-4.622, 4.438, -7.899], [-7.692, 4.423, -7.867], [0.0, 1.759, -7.866], [-6.149, 1.775, -7.843], [-1.542, 4.439, -7.842], [-3.085, 0.001, -7.247], [-4.606, 2.666, -7.247], [-1.538, 2.653, -7.239], [-6.154, 5.318, -7.239], [-9.226, 5.32, -7.227], [-7.695, 2.655, -7.228], [-6.153, 5.323, -5.345], [-7.693, 2.66, -5.338], [-3.082, 5.33, -5.349], [-4.61, 2.665, -5.349], [0.002, -0.005, -5.338], [-1.539, 2.658, -5.345], [-7.691, 4.437, -4.716], [-0.0, 1.772, -4.716], [-4.615, 4.439, -4.719], [-6.151, 1.773, -4.722], [-1.541, 4.438, -4.722], [-3.077, 1.775, -4.719], [-7.692, 4.441, -2.831], [0.0, 1.776, -2.831], [-4.615, 4.441, -2.831], [-6.153, 1.776, -2.831], [-1.538, 4.441, -2.831], [-3.077, 1.776, -2.831], [0.0, 3.553, -2.204], [-1.538, 0.888, -2.204], [-6.153, 3.553, -2.204], [-7.692, 0.888, -2.204], [-3.077, 3.553, -2.204], [-4.615, 0.888, -2.204], [0.0, 3.553, -0.317], [-1.538, 0.888, -0.317], [-6.153, 3.553, -0.317], [-7.692, 0.888, -0.317], [-3.077, 3.553, -0.317], [-4.615, 0.888, -0.317], [-6.153, 5.329, 0.314], [-7.692, 2.664, 0.314], [-3.077, 5.329, 0.314], [-4.615, 2.664, 0.314], [0.0, 0.0, 0.314], [-1.538, 2.664, 0.314], [-6.153, 5.329, 2.206], [-7.692, 2.664, 2.206], [-3.077, 5.329, 2.206], [-4.615, 2.664, 2.206], [0.0, 0.0, 2.206], [-1.538, 2.664, 2.206], [0.0, 3.553, 2.831], [-1.538, 0.888, 2.831], [-6.153, 3.553, 2.831], [-7.692, 0.888, 2.831], [-3.077, 3.553, 2.831], [-4.615, 0.888, 2.831], [-0.001, 3.551, 4.722], [-1.537, 0.886, 4.722], [-6.154, 3.553, 4.718], [-7.691, 0.887, 4.722], [-3.077, 3.551, 4.722], [-4.615, 0.889, 4.718], [-7.693, 4.438, 5.345], [0.001, 1.775, 5.347], [-4.616, 4.442, 5.343], [-6.152, 1.778, 5.344], [-1.54, 4.439, 5.347], [-3.076, 1.774, 5.345], [-4.619, 4.445, 7.231], [-6.15, 1.781, 7.231], [-3.076, 1.771, 7.236], [-7.693, 4.436, 7.237], [-9.227, 1.774, 7.244], [-1.541, 4.439, 7.244], [-3.085, 5.324, 7.868], [-7.684, 2.659, 7.869], [-9.228, 5.324, 7.86], [-1.541, 2.66, 7.859], [-6.158, 5.335, 7.861], [-4.61, 2.671, 7.861], [-3.094, 5.315, 9.756], [-7.675, 2.65, 9.756], [-6.167, 5.342, 9.751], [-4.602, 2.678, 9.751], [-9.224, 5.317, 9.769], [-1.546, 2.653, 9.767], [-1.53, 4.434, 10.404], [-9.24, 1.77, 10.404], [-7.673, 4.448, 10.415], [-3.096, 1.783, 10.415], [-4.68, 4.425, 10.449], [-6.088, 1.761, 10.449], [-3.097, 5.359, 12.073], [-7.676, 2.696, 12.068], [-1.412, 2.848, 12.384], [-0.127, 0.184, 12.388], [-5.033, 1.868, 12.72], [-5.735, 4.53, 12.724], [-4.412, 0.276, 14.102], [-6.337, 2.941, 14.113], [-7.352, 1.044, 14.261], [-3.406, 3.706, 14.269], [-2.406, 1.089, 14.39], [-8.346, 3.754, 14.389], [-1.403, 3.016, 14.463], [-9.352, 0.349, 14.469], [-0.33, 1.856, 15.884], [-5.016, 1.786, 15.52], [-1.195, 4.517, 15.885], [-5.738, 4.454, 15.524], [-3.531, -0.126, 16.934], [-8.001, -0.154, 16.915], [-2.756, 2.507, 16.92], [-7.222, 2.541, 16.927], [-1.203, 0.628, 18.389], [-5.811, 0.625, 18.357], [-0.322, 3.294, 18.383], [-4.94, 3.288, 18.364], [-3.857, 1.396, 18.375], [-8.447, 1.403, 18.306], [-2.31, 4.07, 18.31], [-6.892, 4.06, 18.366], [-2.693, 2.544, 19.766], [-7.331, 2.521, 19.767], [-3.431, -0.136, 19.782], [-8.048, -0.128, 19.754], [-1.099, 4.477, 20.975], [-5.772, 4.461, 20.971], [-0.374, 1.799, 20.989], [-5.026, 1.81, 20.953]]}}], "notes_on_the_results": {"notes": ["the search could add or remove atoms at the chemical potentials given, as if from a reservoir, and the interface energy includes what that gained; had the two crystals been their only source, with pure elements left over, the same cells would give 1.73 J/m², or less if those elements reacted in turn"]}, "run_times": ["structure search with the learned potential PET-MAD, 2 runs (156 to 168 atoms): 988 to 1,254 s each on 16 vCPUs (AMD EPYC).", "r²SCAN relaxation in our DFT code, 2 runs (156 to 168 atoms): 249 to 408 s each on 16 vCPUs (AMD EPYC, Intel Xeon).", "r²SCAN single point in our DFT code (156 atoms): 907 s on 16 vCPUs (AMD EPYC).", "r²SCAN single point in our DFT code (168 atoms): 452 s on 16 vCPUs (Intel Xeon)."]}